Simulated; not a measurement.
{"property": "XPS core-level shifts at a defect", "host": "wurtzite ZnO", "formula": "ZnO", "space_group": "P6_3mc", "defect": "Ag on a site of Zn next to In on a site of Zn", "symbol": "Ag_Zn–In_Zn(0)", "charge": 0, "series": ["Core-level shifts of Ag in wurtzite ZnO", "Core-level shifts of In in wurtzite ZnO", "Core-level shifts of the host's atoms around a guest on a site of Zn next to In on a site of Zn in wurtzite ZnO"], "method": "Every value is calculated by DFT, and not measured, in the plane-wave PAW program VASP 6.6.1. The cell has 140 sites, on a lattice from r²SCAN in our DFT code, with one mean-value k-point, a cutoff of 410 eV, a finer grid for the density than usual and the PAW files Ag, In_d, O and Zn. The start is the lowest state of this charge in an earlier search of many sites, shapes and spins, in r²SCAN and HSE06. Its relaxation is in the meta-GGA r²SCAN, as a closed shell. That state's bonds, charges and core levels are used to choose at most three atoms, within 5.5 Å of the defect. On that structure, r²SCAN, the screened hybrid HSE06 and the GGA PBEsol give each one's binding energy as the difference of two total energies (ΔSCF), without and with a whole core hole. Its electron leaves the cell, the valence electrons relax, and the atoms and the other core electrons are held. The hole has no spin, and there is no spin–orbit coupling. Such an energy holds a constant of the PAW file, so only its shift is given, from a reference in the same supercell. Our own code aligns each cell with the perfect one by its far atoms' core levels, and takes out the potential of a charged defect's images, as Kumagai and Oba's point charges (Phys. Rev. B 89, 195205) in the crystal's calculated static permittivity. Bader charges are from critic2, with the smooth valence density summed in the whole density's basins, so they can differ from all-electron ones. The warm-ups start from neutral atoms' density, which in a charged cell draws a harmless warning from VASP's mixer (BRMIX).", "definitions": "A positive shift is to a higher binding energy. It's that between two peaks of one sample, with one Fermi level, in the limit of few defects. A defect that moves the Fermi level also moves all the peaks together, which isn't counted. A charged defect's own potential is counted, with no screening by free carriers or by a nearby defect of the other sign. The initial-state part is from the Kohn–Sham core level in the ground state, and the screening part is the rest, which is negative where the electrons screen the hole better than at the reference. The final state is the one that an SCF with a closed shell reached, and there are no satellites, widths or intensities. Few atoms lie beside a dilute defect, so a shift doesn't show that its peak could be seen. A small v is a vacancy.", "lab_check": "This method missed its lab check, whose mark was a mean miss of 25%. On 36 shifts of a host's atom with one or two known bonds changed, r²SCAN's mean miss was 0.63 eV, or 56% of the measured shifts' mean size (59% in HSE06 and 52% in PBEsol). Of the 34 that were measured at 0.3 eV or more, it gave 33 the right sign and 1 almost no shift, but it gave the smaller shift of Si–H in silicon the wrong sign. All are lines of O, C, Si, Ge or As, so no metal's line was checked, and none was measured at a lone defect in a bulk crystal. They are of the same bond at a surface, at an interface or in a film, where its strain, screening and charge differ. Our shift was too large in 13 of the 14 where our defect was charged (mostly O–H), and too small in 15 of the 22 where it was neutral. On 6 shifts between two forms of a guest, mostly in heavily doped or implanted samples, r²SCAN's mean miss was 2.55 eV (89%), with every sign right. Most of that miss is from two shifts in SiO₂ between forms of opposite charge, which it made about 2.5 times too large.", "known_error": "In our tests in r²SCAN, a cell about twice as large moved 35 shifts at 16 charged defects by a mean 0.02 eV (1.5% of their mean size) and at most 0.08, and 12 shifts at 6 neutral ones by a mean 0.04 eV (6%) and at most 0.15, at a deep defect in silicon. A cutoff of 600 eV with harder PAW files for the light elements moved 20 shifts by a mean 0.01 eV (0.7%). Like atoms' core levels in the perfect cells differ by up to 0.04 eV, and mostly by under 0.01, so a shift of under 0.1 eV means little. Searching 61 defects again, with three times the random moves, found a lower state at 7 of their 183 stable charges (4%).", "lines": [{"line": "Ag 3d", "atom": "Ag1", "which": "the defect's own Ag", "neighbours_in_r²SCAN": "4 O at 2.25 to 2.37 Å", "Bader_charge_in_r²SCAN_e": 0.55, "against": "the line of Ag_Zn(-1) in the same crystal", "shift_eV": {"r²SCAN": 0.49, "HSE06": 0.51, "PBEsol": 0.47}, "agreement_between_methods": "The three methods agree on the sign. They span 0.04 eV, or 8% of their mean size.", "parts_in_r²SCAN_eV": {"initial_state": 0.52, "screening": -0.03}, "alignment_and_images_included_in_r²SCAN_eV": 0.49, "reference_sites_in_r²SCAN": [{"neighbours": "4 O at 2.28 to 2.30 Å", "Bader_charge_e": 0.54}]}, {"line": "In 3d", "atom": "In2", "which": "the defect's own In", "neighbours_in_r²SCAN": "4 O at 2.03 to 2.07 Å", "Bader_charge_in_r²SCAN_e": 1.8, "against": "the line of In_Zn(+1) in the same crystal", "shift_eV": {"r²SCAN": -0.52, "HSE06": -0.53, "PBEsol": -0.5}, "agreement_between_methods": "The three methods agree on the sign. They span 0.03 eV, or 6% of their mean size.", "parts_in_r²SCAN_eV": {"initial_state": -0.51, "screening": -0.01}, "alignment_and_images_included_in_r²SCAN_eV": -0.29, "reference_sites_in_r²SCAN": [{"neighbours": "4 O at 2.06 to 2.07 Å", "Bader_charge_e": 1.8}]}, {"line": "O 1s", "atom": "O3", "which": "the O whose bonds the defect changes most, or one of several such, which is on or near a site of its own, 2.0 Å from the nearest part of the defect", "neighbours_in_r²SCAN": "2 Zn at 1.94 Å, 1 In at 2.03 Å and 1 Ag at 2.37 Å", "Bader_charge_in_r²SCAN_e": -1.24, "against": "the line of O in the perfect crystal", "shift_eV": {"r²SCAN": -0.23, "HSE06": -0.17, "PBEsol": -0.23}, "agreement_between_methods": "The three methods agree on the sign. They span 0.06 eV, or 29% of their mean size.", "parts_in_r²SCAN_eV": {"initial_state": -0.07, "screening": -0.16}, "alignment_and_images_included_in_r²SCAN_eV": 0.2, "reference_sites_in_r²SCAN": [{"neighbours": "4 Zn at 1.97 to 1.98 Å", "Bader_charge_e": -1.27}]}], "structure_in_r²SCAN": {"shape": "One Ag lies on a 4-fold site of Zn, with 4 O at 2.25 to 2.37 Å. One In lies on a 4-fold site of Zn, with 4 O at 2.03 to 2.07 Å. Those two atoms are 3.42 Å apart.", "largest_force_eV_per_Å": 0.03, "triplet_above_the_closed_shell_at_this_structure_and_k_point_eV": 1.79, "nearest_and_most_shifted_atoms": {"columns": "atom, x, y and z (Å from the defect's middle), Bader charge (e), and initial-state shift (eV; Ag 3d, In 3d, O 1s and Zn 2p) from its own site in the perfect crystal, or for one of the defect's own atoms from its reference", "rows": ["Ag1 -0.004 0.973 1.404 +0.55 +0.52", "In2 0.004 -0.973 -1.404 +1.80 -0.51", "O3 0.004 -1.252 0.603 -1.24 -0.07", "O4 0.003 0.983 -2.045 -1.26 +0.55", "O5 1.704 -1.965 -2.048 -1.27 +0.47", "O6 -1.697 -1.965 -2.047 -1.27 +0.47", "O7 0.005 0.862 3.650 -1.24 -0.52", "O8 -1.840 1.943 0.498 -1.24 -0.53", "O9 1.843 1.938 0.501 -1.24 -0.53", "Zn10 -1.644 1.828 3.900 +1.27 -0.15", "Zn11 1.653 1.827 3.899 +1.27 -0.15", "O12 0.004 -0.987 -4.529 -1.28 +0.26", "Zn13 -1.621 3.700 1.256 +1.27 -0.17", "Zn14 1.625 3.695 1.253 +1.27 -0.17", "Zn15 0.004 -1.043 3.902 +1.28 -0.16", "Zn16 -3.241 0.874 1.251 +1.27 -0.17", "Zn17 0.005 0.929 -4.052 +1.27 +0.23"]}, "references": {"Ag_Zn(-1)": "One Ag lies on a 4-fold site of Zn, with 4 O at 2.28 to 2.30 Å.", "In_Zn(+1)": "One In lies on a 4-fold site of Zn, with 4 O at 2.06 to 2.07 Å."}, "primitive_cell_Å": ["3.2354 0.0000 0.0000", "-1.6177 2.8020 0.0000", "0.0000 0.0000 5.2115"], "supercell_matrix": [[2, 4, -1], [1, -3, -1], [-4, -3, -1]], "nearest_image_Å": 12.4}, "run_times": ["r²SCAN relaxation in VASP, with core levels and a triplet's single point, 3 runs (140 atoms): 555 to 1,182 s each on 16 vCPUs (AMD EPYC, Intel Xeon).", "r²SCAN relaxation of the perfect cell in VASP, with core levels (140 atoms): 606 s on 16 vCPUs (AMD EPYC).", "r²SCAN single point in VASP, and its Bader charges in critic2, 4 runs (140 atoms): 334 to 525 s each on 16 vCPUs (AMD EPYC, Intel Xeon).", "r²SCAN single points without a core hole and with each, in VASP, from a semilocal warm-up, 4 runs (140 atoms): 548 to 4,582 s each on 16 vCPUs (AMD EPYC, Intel Xeon).", "HSE06 single point without a core hole, in VASP, from a semilocal warm-up, 4 runs (140 atoms): 999 to 1,780 s each on 16 vCPUs (AMD EPYC, Intel Xeon).", "HSE06 single point with a core hole, in VASP, from a semilocal warm-up, 6 runs (140 atoms): 1,410 to 1,996 s each on 16 vCPUs (AMD EPYC, Intel Xeon).", "PBEsol single points without a core hole and with each, in VASP, from a semilocal warm-up, 4 runs (140 atoms): 374 to 1,294 s each on 16 vCPUs (AMD EPYC, Intel Xeon).", "PBEsol single point without a core hole, in VASP, from a semilocal warm-up (140 atoms): 241 s on 16 vCPUs (AMD EPYC)."]}